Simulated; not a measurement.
{"formula": "Sc3Co8Cu", "space_group": "R3m", "property": "plasma frequency and Fermi velocity", "method": {"name": "r²SCAN", "program": "The DFT code and BoltzTraP2 26.3.1", "known_error": "In our tests on 28 metals, its plasma frequencies missed the measured ones by 13% in the median and were mostly too high, most of all in the magnets Fe and FeSn, at 1.7 and 2.6 times the measured."}, "notes": ["BoltzTraP2 interpolated the bands from 396 irreducible k-points. The sums over the Fermi surface are at 300 K, without spin–orbit coupling. The plasma frequency is Drude's, unscreened. All electrons are taken to have one mean free path λ, which isn't calculated. Correlations that make electrons heavier are left out.", "These are the figures of the magnetic order that is given, and can change much with that order.", "The remaining notes are on the crystal's structure and ground state.", "r²SCAN puts the magnetic metals Cr, Fe and Co too low in energy beside many of their compounds, so one that has been made can seem unstable, most of all where that element is among its competing phases.", "r²SCAN can give a metal moments that are too large, or that the real one lacks, and can choose the wrong order."], "structure": {"cell": {"a": 4.834, "c": 23.534}, "sites": [["Sc", "3a", 0, 0, 0], ["Sc", "3a", 0, 0, 0.1296], ["Sc", "3a", 0, 0, 0.5117], ["Co", "3a", 0, 0, 0.3163], ["Co", "3a", 0, 0, 0.8171], ["Co", "9b", 0.1673, 0.8327, 0.399], ["Co", "9b", 0.165, 0.835, 0.9015], ["Cu", "3a", 0, 0, 0.6325]], "relaxed_in": "r²SCAN", "starting_structure": "a calculated one from the Alexandria database"}, "values": {"plasma_frequency_eV": 3.24, "rms_fermi_velocity_1e5_m_per_s": 2.41, "resistivity_times_mean_free_path_1e-16_ohm_m2": 14.4, "lowest_plasma_frequency_eV": 2.86, "highest_plasma_frequency_eV": 3.41, "resistivity_times_mean_free_path_along_best_axis_1e-16_ohm_m2": 13.0, "resistivity_times_mean_free_path_along_worst_axis_1e-16_ohm_m2": 18.1, "spin_polarisation_of_current_percent": 50}, "ground_state": {"method": "r²SCAN", "program": "dft", "energy_above_hull_meV_per_atom": 27, "magnetic_order": "ferromagnetic"}, "notes_on_the_results": {"notes": ["The plasma frequency is 3.41 eV in the ab plane and 2.86 along c, with a root mean square of 3.24.", "The resistivity times λ is 13.0 × 10⁻¹⁶ Ω m² in the ab plane and 18.1 along c, with a harmonic mean of 14.4.", "The mean plasma frequency is 2.80 eV for the majority spin and 1.62 eV for the minority spin, which add in squares. In these sums the two spins have 0.18 and 0.73 states per eV and atom, with root-mean-square velocities of 4.65 and 1.35 × 10⁵ m/s. With one relaxation time, the current's spin polarisation is 50%, in favour of the majority spin."]}, "run_times": {"this_property": ["r²SCAN single point with band energies, 6 runs (12 atoms, 500 k-points, spin-polarised): from 31 s (bands at 58 k-points) to 82 s (bands at 320 k-points) on 16 vCPUs (AMD EPYC), summing to 5.3 min.", "BoltzTraP2, band interpolation and Boltzmann transport, 3 runs (12 atoms, 18 bands): from 8 s (144 irreducible k-points) to 12 s (396 irreducible k-points) on 4 vCPUs (Intel Xeon), summing to 29 s.", "Together these used 86 vCPU-minutes."]}}